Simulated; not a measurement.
{"formula": "Ba2CuAu2", "space_group": "C2/m", "property": "Mössbauer parameters", "of": {"nucleus": "197Au"}, "method": {"name": "r²SCAN", "program": "dft", "known_error": "Those of linear gold(I) were 11 to 38% too small, and those of square-planar gold(III) up to 1.9 mm/s off, most of all where the measured one is near zero."}, "notes": ["Spin–orbit coupling is left out, which can move the gradients at and beside Au. In our tests it moved some heavy elements' by next to nothing, and Bi's in Bi₂Se₃ by over half.", "The line was fitted to shifts from −1.47 to +2.45 mm/s, so one outside that range may be further off."], "values": {"sites": {"Au1": {"isomer_shift_mm_per_s": null, "quadrupole_splitting_mm_per_s": 2.79, "Vzz_1e21_V_per_m2": 26.1, "asymmetry": 0.17, "Vzz_axis": "at 87° to its shortest bond (to Cu)"}, "Au2": {"isomer_shift_mm_per_s": null, "quadrupole_splitting_mm_per_s": -1.9, "Vzz_1e21_V_per_m2": -17.4, "asymmetry": 0.44, "Vzz_axis": "towards a neighbouring Cu"}}}, "structure": {"cell": {"a": 11.938, "b": 4.544, "c": 12.114, "beta": 115.93}, "sites": [["Ba", "4i", 0.0881, 0, 0.3959], ["Ba", "4i", 0.3072, 0, 0.8633], ["Cu", "4i", 0.4237, 0, 0.1824], ["Au", "4i", 0.0472, 0, 0.9083], ["Au", "4i", 0.3674, 0, 0.3706]], "relaxed_in": "r²SCAN", "starting_structure": "a calculated one from the Alexandria database"}, "ground_state": {"method": "r²SCAN", "program": "dft", "energy_above_hull_meV_per_atom": 46, "magnetic_order": "none"}, "notes_on_the_results": {"notes": ["The parameters are for atoms at rest. Velocities are for the γ ray of 77.3 keV. The splitting has the sign of eQVzz, for the ground level's tabulated quadrupole moment Q of +547 mb (Stone, IAEA, INDC(NDS)-0833, 2021). A site's number counts its element's sites in the structure's order.", "At Au1 the isomer shift comes out as +6.40 mm/s.", "At Au2 the isomer shift comes out as +6.86 mm/s.", "By Löwdin's projections in the DFT code, Au1's d orbitals hold 9.73 electrons, and dxy + dx²−y² − (dxz + dyz)/2 − dz² is 0.00, with z along the axis of Vzz; Au2's d orbitals hold 9.73 electrons, and dxy + dx²−y² − (dxz + dyz)/2 − dz² is +0.01, with z along the axis of Vzz. These counts move charge from anions to cations, so they compare only between sites with like neighbours, and to about 0.03 electron. A positive imbalance makes Vzz more positive, but uneven p orbitals, which aren't counted, often outweigh it.", "The isomer shift is against a source in Pt, from the density at the nucleus by a straight line that is fitted to the measured shifts of 12 sites. It misses those by nearly a fifth of their range, so the shift isn't given as a value."]}, "run_times": {"this_property": ["r²SCAN single point with electric field gradients (10 atoms, 1,512 k-points): 62 s on 16 vCPUs (Intel Xeon).", "r²SCAN single point with electric field gradients on a coarser k-mesh as a check (10 atoms, 675 k-points): 2.4 min on 4 vCPUs (Intel Xeon).", "r²SCAN single point (10 atoms, 384 k-points): 29 s on 16 vCPUs (AMD EPYC).", "Together these used 34 vCPU-minutes."]}}